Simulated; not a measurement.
{"formula": "Ag2GeTe2S", "space_group": "Cmc2_1", "property": "point defect", "of": {"defect": "S vacancy"}, "method": {"name": "r²SCAN+rVV10 supercell at one k-point, searched from several starting structures in PBEsol, corrected for its size, and set against HSE06's band edges", "program": "VASP 6.6.1, with our DFT code for the band edges and the permittivity, and pydefect 0.10.1 for the correction", "known_error": "Seven anion vacancies' levels were 0.6 eV from measured ones on average; formation energies were 0.5 eV off for Schottky and Frenkel pairs, nearly all in halides, and a like calculation of neutral oxygen vacancies was 0.8 eV off."}, "notes": ["Charges from +2 to −2 were calculated, in a supercell of 48 atoms whose images lie 10.0 Å apart. There, at one mean-value k-point, away from Γ, VASP relaxed twelve defect structures with PBEsol, and then, with r²SCAN+rVV10, the best at each charge that the defect held. A relaxation stops, often at its first step in the second functional, once it is predicted to gain under 4 meV more in the first or 8 meV in the second, and that gain is counted. One that runs out of steps may have up to 50 meV left. The size correction (after Kumagai and Oba) uses a static permittivity of 12.4 to 16.2 by axis, from our DFT code's perturbation theory with r²SCAN. That functional gives this crystal a direct gap of only 0.48 eV, so the permittivity is a rough one, from a coarse k-mesh that avoids the points of high symmetry.", "The remaining notes are on the crystal's structure and ground state.", "r²SCAN+rVV10 puts Cu's and Ag's filled d levels too high, so such a compound's gap is typically 0.6 to 1.1 eV too narrow, and can close."], "caution": "Some of these results are doubtful; see the notes after them.", "values": {"host_band_gap_eV": 0.68, "stable_charges": [0, -1, -2], "further_charges_may_be_stable": true, "transition_levels": [{"charges": "0/-1", "above_valence_band_eV": null, "below_conduction_band_eV": null}, {"charges": "-1/-2", "above_valence_band_eV": 0.18, "below_conduction_band_eV": 0.5}], "formation_energy_with_fermi_level_at_valence_band_top_eV": {"0": null, "-1": 1.42, "-2": 1.6}, "formation_energy_with_fermi_level_in_mid_gap_eV": 0.92, "growth_for_these_energies": {"favours_the_defect": "most", "chemical_potentials_from_elements_at_0_K_eV": {"S": -0.53}, "in_equilibrium_with": ["the phases into which the crystal would decompose, in its place", "elemental Te", "solid GeS₂ from the Materials Project", "solid GeTe from Alexandria"]}, "unpaired_electrons": {"-1": 1, "-2": 0}}, "structure": {"cell": {"a": 13.102, "b": 7.352, "c": 6.824}, "sites": [["Ag", "8b", 0.1386, 0.1679, 0], ["Ge", "4a", 0, 0.355, 0.4977], ["Te", "8b", 0.1633, 0.1932, 0.3988], ["S", "4a", 0, 0.3616, 0.8517]], "relaxed_in": "r²SCAN+rVV10", "starting_structure": "a calculated one from the Alexandria database"}, "ground_state": {"method": "r²SCAN+rVV10", "program": "our DFT code", "energy_above_hull_meV_per_atom": 59, "magnetic_order": "none"}, "notes_on_the_results": {"notes": ["Aligned by the mean electrostatic potential, HSE06's valence-band top lies 0.29 eV below r²SCAN+rVV10's, and its conduction-band bottom 0.16 eV above r²SCAN+rVV10's, whose gap is 0.23 eV with the supercell's settings. These values leave out spin–orbit coupling, which narrows the ground state's gap by 0.03 eV. Unless it is said below, a deep level stays put while those edges move, so its depth changes by that edge's shift.", "The level (0/−1) isn't given: a further hole may well be held like the one before it, but this method can't show how deeply. It isn't known whether the defect can turn positive. At a charge of −1 the hole has a wide orbital made of the band's own states, so that hole's energy is counted from the valence-band top, and moves with it from r²SCAN to HSE06.", "At a charge of −1, with one unpaired electron and 38% of the atoms' spin on two Te and one Ge, its 2 nearest Ge (at first 2.31 to 2.42 Å away) move by 0.2 to 0.5 Å inwards, and its 2 nearest Ag (at first 2.52 Å away) move about 0.5 Å inwards. At a charge of −2, its 2 nearest Ge (at first 2.31 to 2.42 Å away) move about 0.45 Å inwards, and its 2 nearest Ag (at first 2.52 Å away) move about 0.5 Å inwards.", "These energies put the crystal 59 meV per atom above its competing phases of other formulas, so it is taken as level with them, which narrows the chemical potentials' range or fixes them.", "The following capture's numbers are only for information, and aren't settled, since a carrier has a wide orbital, which so small a cell confines. At a charge of −1 the defect can capture an electron from the conduction-band bottom, which frees 0.50 eV. The atoms then move, by 4.2 amu^½ Å in mass-weighted distance, and give 0.14 eV to phonons, so the emission peaks at 0.37 eV. Of that relaxation, 0.04 eV is the correction for the cell's size, mostly for the ions' polarisation beyond it. The motion and its forces are only those within the cell. By the forces that set off that motion, the phonons' mean energy is 17 meV, and so the Huang–Rhys factor is 8.0. That makes the band 0.12 eV wide at half its height in the cold, and 0.20 eV at 300 K. The two states' parabolas cross 0.24 eV up, which is the classical barrier to capture without light. Any error in HSE06's gap passes into these energies.", "These further numbers aren't settled. By r²SCAN+rVV10's own states, at 0, −1 and −2, (0/−1) lies 0.05 eV inside the valence band. A carrier in a wide orbital is counted from its band edge there, and moves with it from r²SCAN to HSE06. The energy of so spread a hole depends on the cell. At its one k-point, the perfect crystal's highest filled level lies 0.20 eV below the valence-band top.", "These numbers aren't settled, and are only for information. With the Fermi level at the valence-band top, the formation energy came out at 1.37 eV or less at a charge of 0. A bound isn't a run's energy, but that of the next charge with a weakly bound carrier added.", "No growth is in equilibrium with so unstable a crystal. Its own atoms' chemical potentials are on average 0.06 eV higher than those that are used, and one element's may be many times that, which would shift the formation energies, but not the levels."]}, "run_times": {"this_property": ["Our DFT code, r²SCAN single point, 2 runs (12 atoms): 17 s (36 k-points) and 28 s (120 k-points) on 4 vCPUs (AMD EPYC).", "Our DFT code, r²SCAN single point with band energies, 2 runs (12 atoms, 72 k-points): 29 s (bands at 22 k-points) and 3.0 min (bands at 86 k-points) on 4 vCPUs (AMD EPYC).", "Our DFT code, HSE06 single point with band energies, 2 runs (12 atoms, 48 k-points): 3.8 min (bands at 4 k-points) and 3.8 min (bands at 5 k-points) on 16 vCPUs (AMD EPYC).", "Our DFT code, HSE06 single point (12 atoms, 48 k-points): 2.4 min on 16 vCPUs (AMD EPYC).", "Our DFT code, r²SCAN single point with band energies (12 atoms, 64 k-points, bands at 4 k-points): 19 s on 4 vCPUs (AMD EPYC).", "Our DFT code, r²SCAN DFPT permittivity and Born charges with their ground state (12 atoms, 36 k-points): 4.6 min on 16 vCPUs (AMD EPYC).", "Our DFT code, r²SCAN DFPT Γ-point phonons with their ground state (12 atoms, 36 k-points): 36 min on 16 vCPUs (AMD EPYC).", "pydefect, finite-size charge corrections, 13 runs: 2 to 4 s each on 4 vCPUs (AMD EPYC), summing to 35 s.", "Its runs, timed or not, include those on the perfect crystal, and any on an element, but not those behind its hull of competing phases."]}}